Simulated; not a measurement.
{"formula": "Tl3Re2OBr10", "space_group": "I4/mmm", "property": "magnetic ground state among collinear orders", "method": {"name": "r²SCAN+rVV10", "program": "dft", "known_error": "On insulators without a U in our tests, it told rightly whether a magnet has a net moment or is an antiferromagnet in 124 of 135, missed measured ordered moments by 0.4 μB on average, and gave an order to 9 of 22 that really have none. Its competing phases and elements may have used any of our builds. Put on one zero, their energies agreed within 0.13 meV per atom in nine of ten, but about one magnetic run in fifty ended in another state."}, "notes": ["The moments are spins alone, and a site's is that within a sphere whose radius is about 0.4 of its atom's shortest bond. That holds only a third to three quarters of a 4d or 5d ion's spin.", "A label such as Br2 counts that element's sites, in the structure's order.", "The values with spin–orbit coupling rest on a further run, with no atom moved and the spins started along c. All the others leave it out.", "Without a U, the gap in r²SCAN+rVV10 of a compound with moments on an open d shell can be several times too narrow.", "The magnetic orders were compared without spin–orbit coupling, which is strong on Re, and can change which is lowest."], "caution": "Some of these results are doubtful; see the notes after them.", "structure": {"cell": {"a": 7.331, "c": 17.737}, "sites": [["Tl", "2a", 0, 0, 0], ["Tl", "4d", 0, 0.5, 0.25], ["Re", "4e", 0, 0, 0.3963], ["O", "2b", 0, 0, 0.5], ["Br", "4e", 0, 0, 0.253], ["Br", "16m", 0.2412, 0.2412, 0.3886]], "relaxed_in": "r²SCAN+rVV10", "starting_structure": "a calculated one, made by putting other elements into a structure from the Materials Project or the Crystallography Open Database and relaxing it with the learned potential PET-OMat"}, "values": {"magnetic_order": "antiferromagnetic", "kind_of_order_is_decided_in_this_method": true, "net_moment_μB_per_formula_unit": 0.0, "site_moments_μB": {"Re": [0.98, -0.98, 0.54, -0.54], "O": [0.06, -0.06], "Br2": 0.0}, "with_spin_orbit": {"sizes_of_spin_moments_μB": {"Re": {"from": 0.53, "to": 0.94}}}, "without_it_on_the_same_k_points": {"sizes_of_spin_moments_μB": {"Re": {"from": 0.54, "to": 0.98}}}, "list_of_orders": [{"order": "the ground state's order (spins opposed in all of the Re–Re pairs at 3.68 Å and 3/4 at 7.33 Å)", "energy_meV_per_magnetic_atom": -62}, {"order": "spins opposed in all of the Re–Re pairs at 3.68 Å and none at 7.33 Å", "energy_meV_per_magnetic_atom": -49}, {"order": "spins opposed in all of the Re–Re pairs at 3.68 Å and half at 7.33 Å", "energy_meV_per_magnetic_atom": -49}, {"order": "spins opposed in none of the Re–Re pairs at 3.68 Å and 3/4 at 7.33 Å (0.3 to 0.9 μB on Re)", "energy_meV_per_magnetic_atom": -14.1}, {"order": "parallel spins (0.3 to 0.9 μB on Re)", "energy_meV_per_magnetic_atom": 0}]}, "ground_state": {"method": "r²SCAN+rVV10", "program": "dft", "energy_above_hull_meV_per_atom": 49}, "notes_on_the_results": {"notes": ["By their coarse meshes of k-points, the list's energies can be several meV off.", "Spins are opposed in all of the Re–Re pairs at 3.68 Å. The spins form (112) layers 1.9 to 2.6 Å apart, two up and two down. The pairs that O bridges at over 140° are Re–O–Re at 3.68 Å (180°), all opposed.", "This is the lowest state found from 19 collinear starts. The list's distances and energies, per Re, are from rougher runs with fewer k-points, on one structure close to the final one. With the two compared states relaxed and with the full k-points, this state lies 53 meV per Re below parallel spins. The list leaves out further states, from −5.0 up.", "Parallel spins weren't found with it split alike, so the difference between the two isn't a coupling of spins alone.", "A distortion to a lower symmetry shifts atoms by up to 0.05 Å, which is averaged out in the structure that is given. Before that averaging, half of Re has 1 O at 1.80 Å and half has 1 O at 1.87 Å.", "The ground state's band edges weren't searched for again with spin–orbit coupling, so its gap with that may be too wide."]}}